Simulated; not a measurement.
{"formula": "KGa", "space_group": "Pnma", "property": "electric field gradients and quadrupole couplings", "method": {"name": "r²SCAN", "program": "dft", "known_error": "In our tests on 74 crystals, 83 quadrupole couplings of various elements lay typically 10% from the measured ones, and within 25% four times in five, though small ones can be far off."}, "notes": ["The gradients are for atoms at rest. Vzz is the tensor's principal value of largest size. A coupling is the size of eQVzz/h, for the isotope's tabulated quadrupole moment Q (Stone, IAEA, INDC(NDS)-0833, 2021)."], "caution": "Some of these results are doubtful; see the notes after them.", "structure": {"cell": {"a": 10.044, "b": 4.47, "c": 6.397}, "sites": [["K", "4c", 0.1744, 0.25, 0.0655], ["Ga", "4c", 0.0184, 0.25, 0.5624]], "relaxed_in": "r²SCAN", "starting_structure": "a calculated one from the Materials Project"}, "values": {"sites": {"K": {"Vzz_1e21_V_per_m2": -1.9, "asymmetry": 0.49, "isotope": "39K", "quadrupole_coupling_size_MHz": 2.77, "highest_NQR_line_MHz": 1.44}, "Ga": {"Vzz_1e21_V_per_m2": -11.4, "asymmetry": 0.13, "Vzz_axis": "along b", "isotope": "69Ga", "quadrupole_coupling_size_MHz": 47.2, "highest_NQR_line_MHz": 23.6}}}, "ground_state": {"method": "r²SCAN", "program": "dft", "energy_above_hull_meV_per_atom": 74, "magnetic_order": "none"}, "notes_on_the_results": {"notes": ["By Löwdin's projections, Ga's p orbital along the axis of Vzz holds 0.87 electrons, and the two across it 0.80 each on average. These counts move charge from anions to cations, so they compare only between sites with like neighbours, and to about 0.03 electron. In our tests an imbalance of under 0.2 electron followed the gradient poorly.", "At K, a coarser mesh of k-points may change the gradient by up to a quarter, or by 0.04 × 10²¹ V/m² where it is small.", "The remaining notes are on the crystal's structure and ground state.", "Another structure of this formula, one built by analogy with a form of KTl, in space group Cmce, lies 42 meV per atom below the crystal."]}, "run_times": {"this_property": ["r²SCAN single point with electric field gradients, 2 runs (8 atoms): 11 s (660 k-points) and 17 s (1,386 k-points) on 16 vCPUs (AMD EPYC).", "r²SCAN single point (8 atoms, 324 k-points): 19 s on 4 vCPUs (AMD EPYC).", "Together these used 8.7 vCPU-minutes."]}}